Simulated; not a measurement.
{"formula": "CaLaCrWO6", "space_group": "Pc", "property": "band gap", "method": {"name": "HSE06, without phonons or spin–orbit coupling", "program": "dft", "known_error": "In our tests on 44 magnetic insulators of 3d metals, HSE06 missed the measured gap, mostly an edge of absorption, by 0.7 eV on average, and was usually too wide."}, "notes": ["The least direct gap is taken within one spin.", "Spin–orbit coupling, which is left out, may change this gap.", "An atomic sphere holds only a third to three quarters of a 4d or 5d ion's spin.", "Coordinates of k are in the reciprocal axes of the conventional cell.", "The remaining notes are on the crystal's structure and ground state.", "The gap in r²SCAN+U may be too narrow, but a U on Mo or W can also open a gap in a crystal that is really a metal.", "The magnetic orders were compared without spin–orbit coupling, which is strong on W, and can change which is lowest.", "r²SCAN+U can choose the wrong magnetic order, or give one to a crystal that really has none."], "caution": "Some of these results are doubtful; see the notes after them.", "structure": {"cell": {"a": 5.516, "b": 5.611, "c": 9.573, "beta": 125.83}, "sites": [["Ca", "2a", 0, 0.2012, 0], ["La", "2a", 0.4799, 0.288, 0.5045], ["Cr", "2a", 0.7369, 0.2498, 0.2512], ["W", "2a", 0.2386, 0.2502, 0.7524], ["O", "2a", 0.0652, 0.0363, 0.2915], ["O", "2a", 0.3999, 0.4574, 0.2082], ["O", "2a", 0.4893, 0.0309, 0.707], ["O", "2a", 0.5773, 0.2659, 1.003], ["O", "2a", 0.909, 0.227, 0.4996], ["O", "2a", 0.9831, 0.4636, 0.7997]], "relaxed_in": "r²SCAN+U (U = 1 eV on Cr and 3 eV on W)", "starting_structure": "a calculated one from the Alexandria database"}, "values": {"band_gap_eV": 1.32, "gap_type": "indirect", "valence_top_at": "zone-boundary point k = (0.5, 0.5, −0.5)", "conduction_bottom_at": "Γ", "least_direct_gap_eV": 1.37, "least_direct_gap_at": "zone-boundary point k = (0.5, 0.5, −0.5)", "band_gap_with_spin_orbit_eV": null, "sizes_of_the_largest_moments_within_atomic_spheres_μB": {"Cr": 2.35, "W": 0.83}}, "ground_state": {"method": "r²SCAN+U", "program": "dft", "energy_above_hull_meV_per_atom": 74, "band_gap_eV": 1.38, "band_gap_with_spin_orbit_eV": 1.28, "magnetic_order": "ferrimagnetic"}, "notes_on_the_results": {"notes": ["Both edges belong to the minority spin.", "HSE06 can hold up moments and open a false gap in a compound of a 4d or 5d metal that is really a metal, as many ruthenates and molybdates are.", "HSE06 with spin–orbit coupling isn't set up here for magnets. The change that the coupling makes in r²SCAN+U would leave a gap of 1.22 eV, but what it does to this partly filled shell there needn't hold in HSE06.", "The remaining notes are on the crystal's structure and ground state.", "The lowest calculated mixture of competing phases rests on the fitted energy of W, with which that metal's compounds are usually off by 0.1 eV for each of its atoms, and seldom by over 0.3. Alloys and other metal-rich compounds of W are left out in r²SCAN+U, and one of them might lower the mixture.", "In rougher runs, whose k-points may differ, another magnetic order lies only 2.5 meV per Cr or W atom above the one that is given, and has a gap in r²SCAN+U that is about 0.5 eV wider."]}, "run_times": {"this_property": ["HSE06 single point with band energies, 2 runs (20 atoms, 36 k-points, bands at 7 k-points, spin-polarised): 1.8 to 2.0 min each on 16 vCPUs (AMD EPYC).", "PBEsol+U single point, 2 runs (20 atoms, 12 k-points, spin-polarised): 16 to 18 s each on 4 vCPUs (AMD EPYC).", "PBEsol+U search for the lowest filling of the orbitals (20 atoms, 12 k-points, spin-polarised, light settings): 2.3 min on 4 vCPUs (AMD EPYC).", "Together these used 71 vCPU-minutes."]}}